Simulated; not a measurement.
{"material": "amorphous Si₅₅La₂₅Ti₂₀ oxide", "nominal_atomic_percent": {"La": 8.7, "O": 65.22, "Si": 19.13, "Ti": 6.96}, "how_its_cells_were_made": "The learned potential PET-MAD-S 1.6 cooled 6 melts of about 100 atoms (starting temperature 3600 to 4200 K) at 79 to 93 K/ps, with its pressure corrected to DFT's, to 45% of their starting temperature, and then to 300 K in a few ps. VASP, in r²SCAN+rVV10 without spin, then relaxed each glass's atoms and volume at 0 K. Springs kept the hot anions from pairing. So fast a quench leaves more disorder than a real glass has, and the composition may really crystallise or unmix.", "cell": "Number 5 of 6. One cell's values scatter about the glass's.", "atoms_in_the_cell": {"La": 10, "O": 67, "Si": 19, "Ti": 7}, "structure": {"method": "A learned potential's quench, last relaxed in r²SCAN+rVV10 by our DFT code.", "cubic_cell_side_angstrom": 11.318, "positions_angstrom": {"La": [[1.6, 9.66, 0.32], [8.75, 1.84, 3.74], [3.65, 0.01, 8.01], [9.31, 9.62, 5.09], [9.67, 5.19, 10.45], [1.67, 3.63, 4.67], [9.27, 9.17, 9.61], [5.3, 5.22, 2.58], [3.92, 5.47, 7.37], [2.89, 5.31, 11.3]], "O": [[2.66, 2.51, 11.2], [7.55, 10.45, 10.16], [7.33, 4.02, 2.5], [1.48, 1.01, 4.39], [0.5, 9.93, 5.0], [9.06, 7.44, 0.15], [8.42, 0.03, 1.17], [9.2, 2.8, 10.04], [7.18, 8.63, 4.95], [0.97, 4.99, 3.06], [2.76, 8.6, 4.04], [2.17, 2.45, 2.47], [0.48, 4.93, 0.37], [9.79, 4.6, 1.86], [4.31, 3.55, 1.42], [3.79, 9.37, 1.76], [7.66, 0.11, 6.37], [2.45, 0.1, 10.08], [7.16, 4.43, 10.24], [4.49, 4.46, 9.54], [8.3, 6.6, 2.59], [10.42, 0.1, 2.63], [0.42, 7.55, 4.37], [10.4, 9.33, 7.33], [5.15, 7.6, 6.25], [10.49, 4.18, 8.21], [6.06, 6.33, 8.86], [9.49, 1.1, 7.96], [8.71, 6.93, 9.06], [6.49, 5.92, 4.69], [5.33, 5.93, 0.2], [7.03, 1.92, 8.29], [0.94, 0.78, 0.78], [7.87, 5.94, 6.93], [6.73, 1.48, 11.17], [1.52, 7.4, 11.05], [2.87, 6.7, 9.04], [7.03, 8.47, 7.77], [5.14, 7.7, 3.51], [0.99, 8.87, 9.05], [4.05, 3.75, 4.38], [8.88, 4.63, 4.42], [3.32, 6.75, 2.01], [1.44, 7.99, 6.74], [0.94, 9.5, 2.44], [5.36, 10.27, 6.32], [0.48, 2.07, 6.8], [3.92, 0.75, 1.5], [0.02, 5.8, 6.29], [5.95, 10.53, 0.97], [10.97, 2.56, 3.27], [0.27, 6.31, 8.94], [6.2, 1.61, 4.62], [5.9, 4.01, 6.42], [9.31, 9.04, 2.35], [10.11, 0.55, 5.3], [8.32, 2.76, 6.15], [3.83, 1.87, 6.55], [10.85, 6.9, 1.94], [7.85, 11.0, 3.84], [0.58, 1.93, 9.66], [4.45, 9.22, 8.39], [2.47, 5.95, 5.42], [10.49, 10.0, 0.19], [1.81, 4.45, 7.67], [5.07, 10.74, 3.53], [1.43, 10.71, 7.24]], "Si": [[7.41, 6.91, 8.16], [1.16, 8.95, 3.9], [0.69, 9.26, 7.44], [9.72, 10.44, 1.55], [8.55, 4.99, 2.87], [8.1, 1.45, 7.14], [11.31, 5.33, 1.87], [1.15, 6.81, 5.62], [0.39, 5.15, 7.74], [5.5, 8.93, 7.23], [3.35, 2.29, 1.38], [3.69, 8.07, 2.82], [4.72, 10.74, 1.98], [7.15, 11.25, 0.15], [5.75, 5.28, 10.12], [1.47, 7.33, 9.45], [1.62, 1.34, 10.73], [6.07, 7.49, 4.85], [9.37, 7.52, 1.71]], "Ti": [[7.48, 2.6, 9.93], [7.56, 4.61, 5.8], [0.49, 0.45, 5.77], [0.64, 1.26, 2.68], [4.97, 2.68, 5.48], [10.79, 2.32, 8.3], [6.36, 11.07, 4.84]]}}, "density": {"method": "The volume that VASP's r²SCAN+rVV10 gave after the learned potential's quench.", "known_error": "It was 4% from the measured density (root mean square) in 45 oxide glasses and dense films.", "g_per_cm3": 3.81}, "thermal_conductivity": {"method": "Calculated by the harmonic theory of Allen and Feldman, in r²SCAN+rVV10 without spin, by our plane-wave PAW DFT code. That relaxed the cell's atoms again at its volume, to 0.003 eV/Å, and found its force constants by perturbation theory, at 500 eV and Γ. They were interpolated to 4×4×4 wavevectors, with the long-ranged forces of the Born charges. A mode's diffusivity sums its couplings to the others by the heat flux, and we gave that sum's delta function a Gaussian's standard deviation of 1.2 meV, which is four spacings of the lower half of the modes. The modes have Bose–Einstein statistics, and the structure is frozen at every temperature. Anharmonicity, the long free paths of sound waves, any electrons' heat and a film's interfaces are left out.", "known_error": "It usually reads low, and it failed its check on films. For about 55 bulk oxide glasses at room temperature, it gave a median 0.8 of the measured value, and 0.65 to 1.1 for eight in ten. About a quarter of those were measured as diffusivities, which we multiplied by our own heat capacities. For 19 oxide and nitride films the median was 0.8 too, but that range was 0.5 to 1.6, and it predicted the changes between one laboratory's films no better than assuming none. In–Zn and In–Ga–Zn oxides read 0.45 to 0.75, and no oxide of Hf or Zr could be checked. Other temperatures are nearly unchecked, and the cold values can be much lower still, as Si₃N₄'s was at 100 K.", "at_300_k_w_per_m_k": 0.661, "along_x_y_and_z_at_300_k_w_per_m_k": [0.599, 0.721, 0.663], "by_temperature_w_per_m_k": {"100 K": 0.354, "150 K": 0.473, "200 K": 0.556, "250 K": 0.616, "300 K": 0.661, "400 K": 0.723, "500 K": 0.762, "600 K": 0.788}}, "dielectric_response": {"method": "Perturbation theory in r²SCAN+rVV10 by our DFT code, on a shifted 2×2×2 mesh, with the ions' part from the harmonic modes at Γ. One soft mode can dominate that part in a cell.", "known_error": "These weren't themselves checked against measurements. In 356 oxide cells both constants were a median 2% above those of a method in VASP, whose static constant erred by about 25% against measured oxides. That one was 1.6 to 1.8 times too high for five of nine films with much La or Zr, and only 0.4 to 0.6 of the four highest measured constants, those of Nb₂O₅, SrTa₂O₆, LaLuO₃ and a bismuth borate.", "electronic_dielectric_constant": 3.17, "static_dielectric_constant": 10.6, "mean_born_charges_e": {"La": 4.06, "O": -1.99, "Si": 3.39, "Ti": 4.07}}, "run_times": ["r²SCAN+rVV10 relaxation, perturbation theory with a field and Allen–Feldman sums in our DFT code (103 atoms): 532 s on 16 vCPUs (AMD EPYC)."]}